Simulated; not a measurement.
{"formula": "Ca3Ga3TaSi2O14", "space_group": "P321", "property": "vacancy", "of": {"defect": "Ca vacancy", "charge": 0}, "method": {"name": "r²SCAN supercell, relaxed in a fixed cell", "program": "dft", "known_error": "In 25 pure metals the vacancy's energy was 0.3 eV from the measured one on average and up to 1.1 eV off, and five vacancies other than O's in compounds with a gap were 0.2 to 1.1 eV too low; no alloy or metallic compound was checked, and of magnetic compounds only two oxides, whose O vacancies were 0.3 and 0.9 eV too high."}, "notes": ["Only the neutral defect was calculated, though in a crystal with a gap a charged one may cost less.", "The values leave out spin–orbit coupling.", "The remaining notes are on the crystal's structure and ground state.", "In a wide-gap oxide of Ti, V, Nb, Ta, Mo or W, the gap in r²SCAN is typically 0 to 15% below the measured edge of absorption, by our tests."], "structure": {"cell": {"a": 8.105, "c": 4.978}, "sites": [["Ca", "3e", 0.4235, 0, 0], ["Ga", "3f", 0.7448, 0, 0.5], ["Ta", "1a", 0, 0, 0], ["Si", "2d", "1/3", "2/3", 0.5511], ["O", "2d", "1/3", "2/3", 0.2304], ["O", "6g", 0.0846, 0.2252, 0.2361], ["O", "6g", 0.1554, 0.679, 0.6903]], "relaxed_in": "r²SCAN", "starting_structure": "a measured one from the Crystallography Open Database"}, "values": {"formation_energy_with_its_atom_put_in_its_element_eV": null, "element_as": null, "change_of_net_moment_muB": null}, "ground_state": {"method": "r²SCAN", "program": "dft", "energy_above_hull_meV_per_atom": 4, "magnetic_order": "none"}, "notes_on_the_results": {"notes": ["Its energy isn't settled. With the atom put back, the supercell doesn't return to the crystal's state, but stays 7.47 eV above it. In a supercell of 138 atoms that repeats every 10.0 Å, the calculation gave 10.47 eV for the vacancy, against fcc Ca (space group Fm-3m). Relaxed again without the vacancy, the supercell stays 7.47 eV above the undistorted crystal, so the vacancy is set against the undistorted one, with only 0.05 eV taken off for that. A lone vacancy's energy in this crystal may be very different, so nothing here counts as a value. A learned potential (PET-OMat) gave DFT its first guess. Four further starting structures for DFT had a new bond between two of the vacancy's anions. One of those gave the lowest form."]}, "run_times": {"this_property": ["The learned potential PET-OMat, relaxations of a supercell with a vacancy (137 atoms, 1 defect position): 4.9 min on 16 vCPUs (AMD EPYC).", "r²SCAN relaxation in a fixed cell, 11 runs (2×2×2 k-mesh): from 77 s (137 atoms, 8 steps) to 10 min (137 atoms, spin-polarised, 14 steps) on 16 vCPUs (AMD EPYC), summing to 41 min.", "r²SCAN single point, 20 runs: from 81 s (137 atoms, 12 k-points) to 2.8 min (137 atoms, 2×2×2 k-mesh, spin-polarised) on 16 vCPUs, summing to 36 min.", "r²SCAN single point, 2 runs (23 atoms): 15 s (48 k-points) and 19 s (72 k-points) on 4 vCPUs (AMD EPYC).", "Together these used 22 vCPU-hours.", "Its runs, timed or not, include those on the perfect crystal, but not any shared ones behind its element's energy."]}}